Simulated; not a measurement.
{"formula": "Se2O5", "space_group": "P2_1/c", "property": "dielectric response", "method": {"name": "r²SCAN perturbation theory for the field, and r²SCAN+rVV10 finite displacements for the vibrations, at 0 K", "program": "dft", "known_error": "In our tests against measurements, in r²SCAN, electronic permittivities of main-group and closed-shell compounds were typically 4% too high (65 crystals), and static ones under 20 were 4% off (85, mostly measured at room temperature)."}, "notes": ["The indices and the reflectance, at normal incidence, hold well below the gap and above the vibrations, and the polarisability is by Clausius and Mossotti's relation. A single permittivity is a mean over directions, and the single index and the reflectance follow from the mean electronic permittivity. The principal indices are listed lowest first, and the birefringence is their spread.", "Tensors have x along a and y in the plane of a and b, and a Born tensor is that of the atom at its site's listed position, with a row for each direction of the field. An element's sites are numbered in the structure's order.", "The listed frequencies are harmonic, at Γ and transverse, with each degenerate set given once. Stability away from Γ wasn't calculated.", "The remaining notes are on the crystal's structure and ground state.", "The gap in r²SCAN+rVV10 is typically 20 to 30% too narrow, by our tests."], "caution": "Some of these results are doubtful; see the notes after them.", "values": {"static_permittivity": 9.58, "electronic_permittivity": 3.4, "ionic_permittivity": 6.18, "refractive_index": 1.84, "principal_refractive_indices": [1.613, 1.95, 1.951], "birefringence": 0.338, "reflectance_below_the_gap": 0.088, "electronic_polarisability_Å3_per_formula_unit": 11.3, "static_permittivity_tensor": [[3.03, 0, -0.39], [0, 14.1, 0], [-0.39, 0, 11.6]], "electronic_permittivity_tensor": [[2.62, 0, -0.16], [0, 3.8, 0], [-0.16, 0, 3.79]], "born_charges_e": [{"site": "Se1", "mean": 3.71, "tensor": [[2.39, -0.14, -0.18], [0.95, 4.28, -0.04], [0.2, 0.44, 4.46]]}, {"site": "Se2", "mean": 3.79, "tensor": [[2.09, -0.11, -0.3], [-0.44, 4.71, -0.37], [-0.65, -0.79, 4.55]]}, {"site": "O1", "mean": -1.4, "tensor": [[-0.8, 0.3, 0], [0.47, -2.48, 0], [-0.06, 0, -0.91]]}, {"site": "O2", "mean": -1.53, "tensor": [[-0.82, 0.08, 0.36], [-0.05, -0.88, -0.03], [0.67, -0.12, -2.9]]}, {"site": "O3", "mean": -1.03, "tensor": [[-1.48, 0.04, -0.08], [-0.36, -0.83, -0.06], [0.37, -0.07, -0.77]]}, {"site": "O4", "mean": -1.8, "tensor": [[-0.71, 0.04, 0.09], [0.87, -3.89, -0.06], [0.1, -0.25, -0.8]]}, {"site": "O5", "mean": -1.74, "tensor": [[-0.68, 0.05, 0.11], [-0.22, -0.91, -0.85], [-0.63, -0.31, -3.62]]}], "infrared_active_frequencies_cm-1": [40, 51, 84, 93, 94, 102, 125, 129, 130, 145, 172, 212, 217, 230, 239, 242, 251, 265, 276, 306, 313, 371, 375, 393, 402, 452, 473, 479, 507, 609, 668, 699, 723, 904, 915, 954, 969, 999, 1002], "permittivity_that_each_adds": [0.02, 0.09, 0.0, 0.23, 0.0, 0.09, 0.26, 0.0, 0.14, 0.04, 0.12, 1.4, 0.91, 0.18, 0.35, 0.27, 0.23, 0.48, 0.25, 0.03, 0.01, 0.01, 0.01, 0.02, 0.01, 0.03, 0.12, 0.04, 0.07, 0.2, 0.25, 0.07, 0.09, 0.04, 0.04, 0.02, 0.01, 0.0, 0.04], "other_optical_frequencies_cm-1": [20, 27, 37, 68, 72, 78, 97, 97, 102, 116, 125, 131, 161, 170, 208, 231, 233, 243, 243, 251, 278, 281, 311, 328, 365, 377, 398, 400, 459, 472, 473, 512, 609, 677, 701, 757, 905, 919, 952, 953, 997, 999], "highest_polar_longitudinal_frequency_cm-1": 1030}, "structure": {"cell": {"a": 4.495, "b": 6.957, "c": 13.589, "beta": 92.35}, "sites": [["Se", "4e", 0.0015, 0.2033, 0.1291], ["Se", "4e", 0.1482, 0.2483, 0.8618], ["O", "4e", 0.2082, 0.6098, 0.8776], ["O", "4e", 0.2073, 0.1541, 0.0384], ["O", "4e", 0.2063, 0.7566, 0.6408], ["O", "4e", 0.2331, 0.5167, 0.3446], ["O", "4e", 0.2475, 0.2103, 0.2294]], "relaxed_in": "r²SCAN+rVV10", "starting_structure": "a measured one from the Crystallography Open Database"}, "ground_state": {"method": "r²SCAN+rVV10", "program": "dft", "energy_above_hull_meV_per_atom": 81, "magnetic_order": "none"}, "notes_on_the_results": {"notes": ["Of the 6.18 that the ions add to the mean permittivity, 1.40 comes from the vibration at 212 cm⁻¹ (kinetic energy 72% O and 28% Se) and 0.91 from that at 217 cm⁻¹ (73% O and 27% Se). The lowest vibration that adds 0.1 or more is at 93 cm⁻¹ (69% Se and 31% O), and adds 0.23. The polar vibrations' mean frequency, weighted by what each adds and taken over inverse squares, is 183 cm⁻¹. That leaves out those under 51 cm⁻¹, which together add only 0.02.", "The lowest optical vibration's kinetic energy is 72% O and 28% Se, and the highest one's 83% O and 17% Se.", "The lowest vibration at Γ, at 20 cm⁻¹, is too near zero to tell whether the crystal would distort.", "The structure's symmetry forbids piezoelectricity.", "The remaining notes are on the crystal's structure and ground state.", "Learned potentials relaxed some other structures of this formula and put them higher, and DFT didn't calculate them, so one may still be lower."]}, "run_times": {"this_property": ["r²SCAN+rVV10 finite-difference Γ-point phonons with their ground state (28 atoms, 24 k-points): 15 min on 16 vCPUs (AMD EPYC).", "r²SCAN DFPT permittivity and Born charges with their ground state (28 atoms, 24 k-points, 240-point k-mesh for the field's response in a reduced basis): 3.3 min on 16 vCPUs (AMD EPYC).", "Together these used 4.9 vCPU-hours."]}}